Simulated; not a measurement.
{"formula": "Zr6AuAl", "space_group": "P4/mmm", "property": "orbital make-up of the electronic states", "method": {"name": "r²SCAN, with Löwdin's projections of the states", "program": "our DFT code", "known_error": "In our tests on 61 crystals, our DFT code and VASP agreed within 0.05 eV on a centre and 1 point on a share nine times in ten, but another choice of orbitals often changes a share by 10 to 60% of itself, and typically moves a centre by 0.1 eV, or by 0.3 for an early metal's d and 0.7 for a metal's p."}, "notes": ["Our DFT code projects the states on free atoms' orbitals, made orthogonal by Löwdin's method, and our own script averages over energy, so counts and shares are approximate.", "A shell's centre is the mean energy of the middle 80% of its filled states, over all its element's atoms, and its marks are the means around their 10% and 90% points. Its count includes its share of the bonds, so a formally empty shell has one too.", "Energies are from the Fermi level, and states are counted down to −12 eV, or −17 for Zr 4d and Al 3p. A shell may have gaps between its marks, so its centre is a mean and needn't be a level. Weight in a distant band can pull a mark far out, and the centre too.", "Densities of states are of both spins, and are converged to about 5%, except beside narrow peaks and in dips. Those at the Fermi level are averaged over about 0.1 eV, so beside a steep edge they take in its tail.", "The rest of the states lies in shells that aren't named, such as most elements' outer s, or in no orbital, as between the atoms. Most metals' empty p shells aren't projected on, so their neighbours' counts and shares take in part of that weight.", "These states are calculated without spin–orbit coupling, which would split Au 5d."], "values": {"filled_shells": {"Zr 4d": {"electrons_per_atom": 3.1, "centre_eV": -1.42, "lower_mark_eV": -4.0, "upper_mark_eV": -0.3}, "Au 5d": {"electrons_per_atom": 9.5, "centre_eV": -4.89, "lower_mark_eV": -5.2, "upper_mark_eV": -3.9}, "Al 3p": {"electrons_per_atom": 2.5, "centre_eV": -2.09, "lower_mark_eV": -3.7, "upper_mark_eV": -0.6}}, "states_at_the_fermi_level_per_eV_per_atom": 0.81, "mean_states_per_eV_per_atom_in_ranges_from_the_fermi_level": {"−1.5 to 0 eV": 1.09, "−0.3 to 0 eV": 1.05, "0 to 0.3 eV": 0.83, "0 to 1.5 eV": 0.95}, "shares_at_the_fermi_level_percent": {"Zr 4d": 83, "Al 3p": 3, "Au 5d": 2, "the rest": 12}, "states_at_the_fermi_level_per_eV_per_atom_of_its_element": {"Zr 4d": 0.9, "Au 5d": 0.13, "Al 3p": 0.18}}, "structure": {"cell": {"a": 4.357, "c": 8.812}, "sites": [["Zr", "1a", 0, 0, 0], ["Zr", "1b", 0, 0, 0.5], ["Zr", "4i", 0, 0.5, 0.2528], ["Au", "1c", 0.5, 0.5, 0], ["Al", "1d", 0.5, 0.5, 0.5]], "relaxed_in": "r²SCAN", "starting_structure": "a calculated one from the Alexandria database"}, "ground_state": {"method": "r²SCAN", "program": "our DFT code", "energy_above_hull_meV_per_atom": 47, "magnetic_order": "none"}, "notes_on_the_results": {"notes": ["Within 1.5 eV of the Fermi level the density of states, per eV and atom and averaged over about 0.1 eV, is highest (1.38) at +0.85 eV. It stays above half of that from +0.38 to +1.43 eV. Within 1.5 eV of the Fermi level it is lowest (0.58) at the upper end of that range."]}, "run_times": {"this_property": ["Our DFT code, r²SCAN single point with density of states (8 atoms, 256 k-points, 1,800-point k-mesh for the density of states): 11 s on 16 vCPUs (AMD EPYC)."]}}